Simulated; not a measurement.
{"formula": "Cd3BeTe4", "space_group": "P-43m", "property": "point defect", "of": {"defect": "In on Cd's site"}, "method": {"name": "DD-RSH-CAM supercell at one k-point, with the atoms held where r²SCAN+rVV10 left them after a search in PBEsol, and corrected for its size", "program": "VASP 6.6.1, with our DFT code for the band gap and the permittivities, and pydefect 0.10.1 for the correction", "known_error": "Seventeen donors' levels were 0.19 eV from measured ones on average, but the six deeper than 0.1 eV were 0.4 off and the worst 1.7."}, "notes": ["Charges from +1 to −1 were calculated, in a supercell of 48 atoms whose images lie 10.9 Å apart. There, at one mean-value k-point, away from Γ, VASP relaxed eleven defect structures with PBEsol, and then, with r²SCAN+rVV10, the best at each charge that the defect held. A relaxation stops, often at its first step in the second functional, once it is predicted to gain under 4 meV more in the first or 8 meV in the second, and that gain is counted. One that runs out of steps may have up to 50 meV left. The size correction (after Kumagai and Oba) uses a static permittivity of 10.2.", "VASP then ran DD-RSH-CAM on four of the defect's structures and on the perfect cell, with the atoms held. Those are the states that were stable in r²SCAN or might become so, and the hybrid hasn't tested any other charge. The valence-band top is the perfect cell's highest level, moved by r²SCAN's step from its k-point to the true top, and the gap of 2.5 eV is DD-RSH-CAM's by our DFT code. These values leave out spin–orbit coupling, which narrows the ground state's gap by 0.26 eV. DD-RSH-CAM's share of exact exchange falls from 100% at short range to 14% at long range, which is the inverse of the crystal's electronic permittivity, and is half way between at 0.4 Å.", "Only the nearest neighbours are listed, so longer bonds may be left out.", "The remaining notes are on the crystal's structure and ground state.", "The gap in r²SCAN+rVV10 is typically 20 to 30% too narrow, by our tests.", "With spin–orbit coupling a gap in r²SCAN+rVV10 is usually too narrow, so it needn't be nearer the real one than the gap without."], "structure": {"cell": {"a": 6.294}, "sites": [["Cd", "3c", 0, 0.5, 0.5], ["Be", "1a", 0, 0, 0], ["Te", "4e", 0.2278, 0.2278, 0.2278]], "relaxed_in": "r²SCAN+rVV10", "starting_structure": "a calculated one, made by putting other elements into a structure from the Materials Project or the Crystallography Open Database and relaxing it with the learned potential PET-OMat"}, "values": {"host_band_gap_eV": 2.45, "stable_charges": [1, -1], "further_charges_may_be_stable": true, "transition_levels": [{"charges": "+1/-1", "above_valence_band_eV": 2.09, "below_conduction_band_eV": 0.36}]}, "ground_state": {"method": "r²SCAN+rVV10", "program": "our DFT code", "energy_above_hull_meV_per_atom": 30, "magnetic_order": "none"}, "notes_on_the_results": {"notes": ["As the Fermi level rises through the gap, the defect's charge goes from +1 to −1. (+1/−1) lies 2.09 eV above the valence-band top and 0.36 eV below the conduction-band bottom. It takes more than one electron at once, but there the charge 0 lies 0.04 eV higher, so near that a negative U isn't shown.", "Counting from the valence-band top, the study from r²SCAN+rVV10's energies, in HSE06's gap of 2.1 eV, has (+1/0) at 1.72 eV; (0/−1) at 1.86 eV. That puts (+1/0) 0.37 eV and (0/−1) 0.24 eV below HSE06's conduction-band bottom. That study's energy at a charge of 0 isn't plain r²SCAN's, whose self-interaction tends to spread a carrier. The trapped electron's energy is taken from its orbital, as calculated in the same structure without that carrier. Not all of that study's levels are settled.", "At a charge of +1, it has 4 Te at 2.79 Å, where Cd had 4 Te at 2.82 Å. At a charge of −1, it has 3 Te at 2.93 to 2.99 Å, 2 Cd at 3.09 to 3.13 Å and 1 Be at 3.55 Å, where Cd had 4 Te at 2.82 Å (of which 1 Te is now 4.15 Å away), and lies 1.7 Å off the site.", "With self-interaction taken out, the study in r²SCAN traps an electron 0.37 eV from the conduction-band bottom, at a charge of 0. Methods can differ by half an eV or more on such a carrier, even on one structure."]}, "run_times": {"this_property": ["Our DFT code, r²SCAN DFPT permittivity and Born charges with their ground state (8 atoms, 54 k-points, further k-points of its own for the field's response): 75 s on 4 vCPUs (Intel Xeon 6975P-C).", "Our DFT code, RPA@r²SCAN dielectric matrix at one q-point with its ground state (8 atoms, 4 k-points, 1,040 empty bands, 150 eV screening cutoff): 20 s on 16 vCPUs (AMD EPYC).", "Our DFT code, DD-RSH-CAM single point (8 atoms, 54 k-points): 24 s on 16 vCPUs (AMD EPYC).", "Our DFT code, DD-RSH-CAM's screened stand-in single point with band energies (8 atoms, 54 k-points, bands at 2 k-points): 56 s on 16 vCPUs (AMD EPYC).", "Our DFT code, r²SCAN single point, 2 runs (8 atoms): 6 s (54 k-points) and 12 s (256 k-points) on 4 vCPUs (AMD EPYC).", "Our DFT code, r²SCAN single point with band energies, 2 runs (8 atoms, 54 k-points): 6 s (bands at 8 k-points) and 7 s (bands at 19 k-points) on 4 vCPUs (AMD EPYC).", "Our DFT code, HSE06 single point with band energies (8 atoms, 54 k-points, bands at 2 k-points): 37 s on 16 vCPUs (AMD EPYC).", "Our DFT code, r²SCAN single point with band energies (8 atoms, 5×5×5 k-mesh, bands at 4 k-points): 9 s on 4 vCPUs (AMD EPYC).", "Our DFT code, r²SCAN DFPT Γ-point phonons, permittivity and Born charges with their ground state (8 atoms, 54 k-points, 6×6×6 k-mesh for the density and further k-points of its own for the field's response): 1.8 min on 4 vCPUs (AMD EPYC).", "pydefect, finite-size charge corrections, 16 runs: 2 to 4 s each on 4 vCPUs (AMD EPYC), summing to 43 s.", "Its runs, timed or not, include those on the perfect crystal, and the semilocal search for the defect's structures."]}}